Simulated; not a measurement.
{"series": "Fluorite oxides with 2 Gd on cation sites and 1 anion vacancy, in a cell of 32 formula units, as a (111) film at -2% strain", "what_changes": "the host", "about": "These values are gathered from the members' own records, and the series may have further members that aren't given here. A pair of members is compared in the methods that have both. The methods disagree on it if two put it in opposite orders, each by more than any stated margin, and it's otherwise too close to tell if one is within that margin. Signs are counted likewise. A percentage is null where the mean size is within the margin. Agreement between methods doesn't show that they're right.", "quantities": [{"quantity": "the tetragonal (P4₂/nmc) phase's energy over that of the polar phase in the film's named orientation, in meV per formula unit"}, {"quantity": "the best-oriented polar phase's energy over that of the polar phase in the film's named orientation, in meV per formula unit"}, {"quantity": "the polar phase's gap, in eV", "methods_and_checks": ["DFT, from structures that the learned potential PET-MAD proposed. Each semilocal functional has its own relaxations, and any other method is a single point on those of r²SCAN+rVV10. A film is a bulk cell, strained from its own composition's stress-free polar phase. The gap counts a defect's level. The nearest checks against measurements follow. The HSE06 gap, against a film of Hf0.5Zr0.5O2: 6% too high on 1 value (mark 10%). This met our marks."], "members": [{"member": "Hf0.5Zr0.5O2", "r²SCAN+rVV10": 3.75, "r²SCAN": 3.83, "PBEsol": 3.34, "LDA": 3.3, "HSE06": 4.84}, {"member": "HfO2", "r²SCAN+rVV10": 3.74, "r²SCAN": 3.83, "PBEsol": 3.34, "LDA": 3.29, "HSE06": 4.85}, {"member": "ZrO2", "note": "The polar phase isn't kept in LDA. Its own record lists a doubt. The cell that is listed as the polar phase is strongly distorted, and lies 37% of the way to the tetragonal phase.", "r²SCAN+rVV10": 4.22, "r²SCAN": 4.22, "PBEsol": 3.71, "HSE06": 5.35}], "agreement": {"margin": 0.03, "all methods": {"on_each_member's_sign": {"agree": 3, "disagree": 0}, "on_each_pair's_order": {"agree": 2, "disagree": 0, "too_close_to_tell": 1}}, "r²SCAN against r²SCAN+rVV10": {"on_each_member's_sign": {"agree": 3, "disagree": 0}, "on_each_pair's_order": {"agree": 2, "disagree": 0, "too_close_to_tell": 1}, "mean_difference": 0.0567, "mean_absolute_difference_as_percent_of_the_mean_size": 1.5, "mean_absolute_difference_in_changes_between_members_as_percent_of_their_mean_size": 18.7}, "PBEsol against r²SCAN+rVV10": {"on_each_member's_sign": {"agree": 3, "disagree": 0}, "on_each_pair's_order": {"agree": 2, "disagree": 0, "too_close_to_tell": 1}, "mean_difference": -0.44, "mean_absolute_difference_as_percent_of_the_mean_size": 11.3, "mean_absolute_difference_in_changes_between_members_as_percent_of_their_mean_size": 22.9}, "HSE06 against r²SCAN+rVV10": {"on_each_member's_sign": {"agree": 3, "disagree": 0}, "on_each_pair's_order": {"agree": 2, "disagree": 0, "too_close_to_tell": 1}, "mean_difference": 1.11, "mean_absolute_difference_as_percent_of_the_mean_size": 28.4, "mean_absolute_difference_in_changes_between_members_as_percent_of_their_mean_size": 8.3}, "LDA against r²SCAN+rVV10": {"on_each_member's_sign": {"agree": 2, "disagree": 0}, "on_each_pair's_order": {"agree": 0, "disagree": 0, "too_close_to_tell": 1}, "mean_difference": -0.45, "mean_absolute_difference_as_percent_of_the_mean_size": 12.0, "mean_absolute_difference_in_changes_between_members_as_percent_of_their_mean_size": null}}}, {"quantity": "the barrier to uniform reversal by the tetragonal structure, in meV per formula unit"}, {"quantity": "the barrier to uniform reversal across the cation planes, in meV per formula unit"}, {"quantity": "the barrier on the lowest free path found, in meV per formula unit"}, {"quantity": "the polarisation that reverses by the tetragonal structure, in μC/cm²", "methods_and_checks": ["DFT, from structures that the learned potential PET-MAD proposed. Each semilocal functional has its own relaxations, and any other method is a single point on those of r²SCAN+rVV10. A film is a bulk cell, strained from its own composition's stress-free polar phase. The nearest checks against measurements follow, for r²SCAN+rVV10. The polarisation by the tetragonal route, against spontaneous ones inferred from Y-doped HfO2 films: 12% off on 3 values (mark 20%). This met our marks. That polarisation, against √3 times the remanent one of (111) HfO2 films with Ce, Y or Zr: 2.1 times as large on 5 values (mark 20%); the changes are 46% off; 2 of 2 go the right way. This missed our marks. A remanent value counts only the part of a film that is polar and switches."], "members": [{"member": "Hf0.5Zr0.5O2", "r²SCAN+rVV10": 51.8, "r²SCAN": 50.0, "PBEsol": 51.9, "LDA": 53.4}, {"member": "HfO2", "r²SCAN+rVV10": 52.1, "r²SCAN": 50.3, "PBEsol": 52.2, "LDA": 54.1}, {"member": "ZrO2", "note": "The polar phase isn't kept in LDA. Its own record lists a doubt. The cell that is listed as the polar phase is strongly distorted, and lies 37% of the way to the tetragonal phase.", "r²SCAN": 41.6, "PBEsol": 43.1}]}, {"quantity": "the polarisation that reverses across the cation planes, in μC/cm²", "methods_and_checks": ["DFT, from structures that the learned potential PET-MAD proposed. Each semilocal functional has its own relaxations, and any other method is a single point on those of r²SCAN+rVV10. A film is a bulk cell, strained from its own composition's stress-free polar phase. The nearest checks against measurements follow, for r²SCAN+rVV10. The polarisation by the tetragonal route, against spontaneous ones inferred from Y-doped HfO2 films: 12% off on 3 values (mark 20%). This met our marks. That polarisation, against √3 times the remanent one of (111) HfO2 films with Ce, Y or Zr: 2.1 times as large on 5 values (mark 20%); the changes are 46% off; 2 of 2 go the right way. This missed our marks. A remanent value counts only the part of a film that is polar and switches."], "members": [{"member": "Hf0.5Zr0.5O2", "r²SCAN+rVV10": 64.4, "r²SCAN": 66.0, "PBEsol": 65.0, "LDA": 64.9}, {"member": "HfO2", "r²SCAN+rVV10": 65.5, "r²SCAN": 66.9, "PBEsol": 65.8, "LDA": 65.6}, {"member": "ZrO2", "note": "The polar phase isn't kept in LDA. Its own record lists a doubt. The cell that is listed as the polar phase is strongly distorted, and lies 37% of the way to the tetragonal phase.", "r²SCAN": 75.1}]}]}